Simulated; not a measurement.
{"formula": "Ca3Ag4In", "space_group": "P4/mmm", "property": "Bader charges", "method": {"name": "r²SCAN, with Bader's analysis of the density", "program": "our DFT code", "known_error": "In our tests on over 100 crystals, our DFT code's and VASP's mean charges of an element differed by 0.01 e in the median, and by about 0.3 e at most, in perchlorates, where our DFT code's match a calculation with all the electrons."}, "notes": ["A Bader charge is not an oxidation state: in a salt it's usually smaller, and in an alloy it also counts how the atoms share the space.", "Our own script averages the atoms' charges, and gives any maximum of the density on a bond between two like atoms of a non-metal or metalloid to those atoms.", "Electrons between the atoms, as in an electride, count as an atom's unless the density has a maximum there."], "values": {"mean_charges_e": {"Ca": 1.35, "Ag": -1.01, "In": -0.02}, "mean_basin_volumes_Å3": {"Ca": 14.5, "Ag": 29.7, "In": 24.8}}, "structure": {"cell": {"a": 5.052, "c": 7.324}, "sites": [["Ca", "1a", 0, 0, 0], ["Ca", "1b", 0, 0, 0.5], ["Ca", "1c", 0.5, 0.5, 0], ["Ag", "4i", 0, 0.5, 0.264], ["In", "1d", 0.5, 0.5, 0.5]], "relaxed_in": "r²SCAN", "starting_structure": "a calculated one from the Alexandria database"}, "ground_state": {"method": "r²SCAN", "program": "our DFT code", "energy_above_hull_meV_per_atom": 99, "magnetic_order": "none"}, "run_times": {"this_property": ["Our DFT code, r²SCAN single point with Bader charges (8 atoms, 490 k-points): 32 s on 4 vCPUs (Intel Xeon)."]}}